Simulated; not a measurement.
{"formula": "HfRhPtCu", "space_group": "Pmmm", "property": "Bader charges", "method": {"name": "r²SCAN, with Bader's analysis of the density", "program": "our DFT code", "known_error": "In our tests on over 100 crystals, our DFT code's and VASP's mean charges of an element differed by 0.01 e in the median, and by about 0.3 e at most, in perchlorates, where our DFT code's match a calculation with all the electrons."}, "notes": ["A Bader charge is not an oxidation state: in a salt it's usually smaller, and in an alloy it also counts how the atoms share the space.", "Our own script averages the atoms' charges, and gives any maximum of the density on a bond between two like atoms of a non-metal or metalloid to those atoms.", "Electrons between the atoms, as in an electride, count as an atom's unless the density has a maximum there.", "The values leave out spin–orbit coupling."], "structure": {"cell": {"a": 3.669, "b": 3.957, "c": 4.122}, "sites": [["Hf", "1a", 0, 0, 0], ["Rh", "1f", 0.5, 0.5, 0], ["Pt", "1d", 0.5, 0, 0.5], ["Cu", "1g", 0, 0.5, 0.5]], "relaxed_in": "r²SCAN", "starting_structure": "a calculated one from the Alexandria database"}, "values": {"mean_charges_e": {"Hf": 1.83, "Rh": -0.72, "Pt": -1.13, "Cu": 0.02}, "mean_basin_volumes_Å3": {"Hf": 11.8, "Rh": 16.9, "Pt": 19.4, "Cu": 11.8}}, "ground_state": {"method": "r²SCAN", "program": "our DFT code", "energy_above_hull_meV_per_atom": 0, "magnetic_order": "none"}, "run_times": {"this_property": ["Our DFT code, r²SCAN single point with Bader charges (4 atoms, 3,432 k-points): 56 s on 4 vCPUs (AMD EPYC)."]}}